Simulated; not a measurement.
{"series": "Capture at the levels of C_O–v_O in monoclinic HfO₂", "what_changes": "the charge", "about": "These values are gathered from the members' own records, and the series may have further members that aren't given here. A pair of members is compared in the methods that have both. The methods disagree on it if two put it in opposite orders, each by more than any stated margin, and it's otherwise too close to tell if one is within that margin. Signs are counted likewise. A percentage is null where the mean size is within the margin. Agreement between methods doesn't show that they're right.", "quantities": [{"quantity": "the level above the valence band, in eV", "methods_and_checks": ["DFT, in supercells of 120 to 224 sites, with the screened hybrid HSE06, r²SCAN with 1/ε∞ of exact exchange (DD-r²SCAN), the middle-range hybrid HISS and plain r²SCAN. Each has its own band edges and its own curves, along the line between the two charges' minima. A small v is a vacancy. HSE06's levels passed their lab check, missing 55 measured ones, mostly in Si, Ge and GaN, by 0.13 eV on average (10% of the gap), while HISS's and r²SCAN's failed it. HSE06's differences within a host missed by 0.14 eV, nearly their own mean size, its only three in oxides were about 0.4 eV too shallow, and no gate oxide or silicon nitride was checked."], "members": [{"member": "(+1/0)", "note": "It lies on site 1 of O's 2 kinds (4 Hf at a mean 2.20 Å in the crystal) and site 2 of O's 2 kinds (3 Hf at a mean 2.08 Å in the crystal). +1 is never the stable charge.", "HSE06": 2.31, "DD-r²SCAN": 2.84, "HISS": 2.97, "r²SCAN": 1.61}, {"member": "(0/-1)", "note": "It lies on site 1 of O's 2 kinds (4 Hf at a mean 2.20 Å in the crystal) and site 2 of O's 2 kinds (3 Hf at a mean 2.08 Å in the crystal).", "HSE06": 4.55, "DD-r²SCAN": 4.98, "HISS": 5.19, "r²SCAN": 3.73}], "agreement": {"margin": 0.03, "all methods": {"on_each_member's_sign": {"agree": 2, "disagree": 0}, "on_each_pair's_order": {"disagree": 0}}, "DD-r²SCAN against HSE06": {"on_each_member's_sign": {"agree": 2, "disagree": 0}, "on_each_pair's_order": {"disagree": 0}, "mean_difference": 0.48, "mean_absolute_difference_as_percent_of_the_mean_size": 14.0, "mean_absolute_difference_in_changes_between_members_as_percent_of_their_mean_size": 4.5}, "HISS against HSE06": {"on_each_member's_sign": {"agree": 2, "disagree": 0}, "on_each_pair's_order": {"disagree": 0}, "mean_difference": 0.65, "mean_absolute_difference_as_percent_of_the_mean_size": 19.0, "mean_absolute_difference_in_changes_between_members_as_percent_of_their_mean_size": 0.9}, "r²SCAN against HSE06": {"on_each_member's_sign": {"agree": 2, "disagree": 0}, "on_each_pair's_order": {"disagree": 0}, "mean_difference": -0.76, "mean_absolute_difference_as_percent_of_the_mean_size": 22.2, "mean_absolute_difference_in_changes_between_members_as_percent_of_their_mean_size": 5.4}}}, {"quantity": "the mean of the two charges' relaxation energies, in eV", "methods_and_checks": ["DFT, in supercells of 120 to 224 sites, with the screened hybrid HSE06, r²SCAN with 1/ε∞ of exact exchange (DD-r²SCAN), the middle-range hybrid HISS and plain r²SCAN. Each has its own band edges and its own curves, along the line between the two charges' minima. A small v is a vacancy. These missed their lab check: 20 in HSE06, mostly in GaN, were too large by 0.17 eV on average (53% of their mean), as an offset and not a factor, though changes within a host were good to 28%."], "members": [{"member": "(+1/0)", "note": "It lies on site 1 of O's 2 kinds (4 Hf at a mean 2.20 Å in the crystal) and site 2 of O's 2 kinds (3 Hf at a mean 2.08 Å in the crystal). +1 is never the stable charge.", "HSE06": 1.03, "DD-r²SCAN": 1.07, "HISS": 1.11}, {"member": "(0/-1)", "note": "It lies on site 1 of O's 2 kinds (4 Hf at a mean 2.20 Å in the crystal) and site 2 of O's 2 kinds (3 Hf at a mean 2.08 Å in the crystal).", "HSE06": 1.05, "DD-r²SCAN": 1.09, "HISS": 1.13, "r²SCAN": 0.99}]}, {"quantity": "the classical barrier to capturing an electron, in eV, where the level is in the gap and the curves give one under 2.5", "methods_and_checks": ["DFT, in supercells of 120 to 224 sites, with the screened hybrid HSE06, r²SCAN with 1/ε∞ of exact exchange (DD-r²SCAN), the middle-range hybrid HISS and plain r²SCAN. Each has its own band edges and its own curves, along the line between the two charges' minima. A small v is a vacancy. These missed their lab check: half of 16 in HSE06 were 0.12 to 2.3 eV where the measured activation energy is under 0.09, so a high one doesn't show that the real capture is slow."], "members": [{"member": "(+1/0)", "note": "It lies on site 1 of O's 2 kinds (4 Hf at a mean 2.20 Å in the crystal) and site 2 of O's 2 kinds (3 Hf at a mean 2.08 Å in the crystal). +1 is never the stable charge."}, {"member": "(0/-1)", "note": "It lies on site 1 of O's 2 kinds (4 Hf at a mean 2.20 Å in the crystal) and site 2 of O's 2 kinds (3 Hf at a mean 2.08 Å in the crystal). HSE06's rests on an extended curve.", "HSE06": 0.01, "DD-r²SCAN": 0.08, "HISS": 0.02, "r²SCAN": 0.0}]}, {"quantity": "the classical barrier to capturing a hole, in eV, where the level is in the gap and the curves give one under 2.5", "methods_and_checks": ["DFT, in supercells of 120 to 224 sites, with the screened hybrid HSE06, r²SCAN with 1/ε∞ of exact exchange (DD-r²SCAN), the middle-range hybrid HISS and plain r²SCAN. Each has its own band edges and its own curves, along the line between the two charges' minima. A small v is a vacancy. These missed their lab check: half of 16 in HSE06 were 0.12 to 2.3 eV where the measured activation energy is under 0.09, so a high one doesn't show that the real capture is slow."], "members": [{"member": "(+1/0)", "note": "It lies on site 1 of O's 2 kinds (4 Hf at a mean 2.20 Å in the crystal) and site 2 of O's 2 kinds (3 Hf at a mean 2.08 Å in the crystal). +1 is never the stable charge. HSE06's, DD-r²SCAN's and HISS's rest on an extended curve."}, {"member": "(0/-1)", "note": "It lies on site 1 of O's 2 kinds (4 Hf at a mean 2.20 Å in the crystal) and site 2 of O's 2 kinds (3 Hf at a mean 2.08 Å in the crystal). HSE06's is over 2.5."}]}]}